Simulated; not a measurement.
{"formula": "GeS2", "space_group": "P2_1/c", "property": "the gap in a hybrid whose share of exact exchange follows the crystal's screening", "method": {"name": "a dielectric-dependent hybrid, starting from the crystal as relaxed in r²SCAN+rVV10", "program": "dft", "run_in": "DD-r²SCANH with spin–orbit coupling", "in_general": "DD-r²SCANH is r²SCAN with a share 1/ε∞ of exact exchange at every range. Elements beyond Ni bring spin–orbit coupling, except beside some lanthanides. Zero-point motion, narrowing wide gaps by up to 1 eV, is omitted. Allowing for both, over 39 solids (Riemelmoser et al., 2026, Nat. Commun. 17, 8323) its mean error was 0.1 eV for gaps under 4.5 eV and 0.4 above. HSE06 rivals it only below 2 eV. The DFT code gives the permittivity and the levels, and our own scripts find the band edges among them.", "caveats": ["This hybrid has no fitted number, but its authors chose r²SCAN as its base by agreement with measured band gaps, and this crystal may have been among those compared."]}, "values": {"band_gap_by_DD-r²SCANH_in_eV": 4.19, "excess_of_the_least_direct_gap_over_the_band_gap_by_DD-r²SCANH_in_eV": 0, "electronic_permittivity_by_r²SCAN": 4.61}, "structure": {"cell": {"a": 6.719, "b": 16.122, "c": 11.445, "beta": 90.79}, "sites": [["Ge", "4e", 0.1576, 0.1527, 0.279], ["Ge", "4e", 0.1734, 0.6925, 0.7761], ["Ge", "4e", 0.329, 0.1516, 0.7208], ["Ge", "4e", 0.3399, 0.5026, 0.7045], ["S", "4e", 0.0731, 0.1691, 0.5998], ["S", "4e", 0.1686, 0.6772, 0.2133], ["S", "4e", 0.1763, 0.6091, 0.622], ["S", "4e", 0.2213, 0.0364, 0.3779], ["S", "4e", 0.2727, 0.1129, 0.1053], ["S", "4e", 0.3293, 0.2442, 0.8633], ["S", "4e", 0.3332, 0.0257, 0.8006], ["S", "4e", 0.4202, 0.6677, 0.9019]], "relaxed_in": "r²SCAN+rVV10", "starting_structure": "a measured one from the Crystallography Open Database"}, "notes_on_the_results": {"notes": ["The DFT code calculated the crystal as relaxed in r²SCAN+rVV10, with no atom moved, in the dielectric-dependent hybrid DD-r²SCANH, which here is r²SCAN with 21.7% exact exchange at every range.", "That share is the inverse of the electronic permittivity, which by perturbation theory in r²SCAN is 4.61, the mean of the principal values 3.84, 4.82 and 5.19.", "Band gap in DD-r²SCANH, with spin–orbit coupling: 4.19 eV, direct, at Γ. Without the coupling the band gap is the same."]}, "run_times": {"this_calculation": ["r²SCAN DFPT permittivity and Born charges with their ground state (48 atoms, 16 k-points, further k-points of its own for the field's response): 3.8 min on 16 vCPUs (AMD EPYC).", "r²SCAN-based global hybrid single point with band energies (48 atoms, 4 k-points, bands at 8 k-points): 14 min on 32 vCPUs (AMD EPYC).", "r²SCAN+SOC single point with band energies (48 atoms, 6 k-points, with a search for the band edges over many further k-points): 59 s on 16 vCPUs (AMD EPYC).", "r²SCAN-based global hybrid+SOC single point with band energies (48 atoms, 4 k-points, bands at 1 k-point): 1.8 h on 32 vCPUs (Intel Xeon).", "Together these used 67 vCPU-hours."]}}